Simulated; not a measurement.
{"formula": "Sr2Cu(SeO3)2Cl2", "space_group": "P2_1/c", "property": "band gap and magnetic moments under pressure", "method": {"name": "r²SCAN, from cells of slightly less and more volume with the shape and atoms relaxed, at 0 K", "program": "dft", "known_error": "In our tests of r²SCAN on nine mostly stiff crystals without moments, the gap's dE/d ln V was on average 1.0 eV from the measured one and its dE/dP 7 meV per GPa, though a soft crystal's error per GPa can be many times that, and those tests say nothing of a magnet's slopes."}, "notes": ["The remaining notes are on the crystal's structure and ground state.", "r²SCAN binds monovalent Cu in oxides too weakly against divalent Cu and the metal, by about 0.1 eV for each Cu atom in our test against measurement. So it makes Cu₂O unstable against CuO and Cu, though the real one is stable. r²SCAN binds monovalent Cu in halides too weakly against divalent Cu and the metal, by 0.3 to 0.5 eV for each Cu atom in our tests against measurement. So it makes the real CuCl, CuBr and CuI unstable, and halides with less Cu too stable.", "r²SCAN can choose the wrong magnetic order, or give one to a crystal that really has none."], "caution": "The crystal's structure or ground state is in some doubt; see the notes after the results.", "values": {"gap_slope_with_pressure_meV_per_GPa": -28.7, "gap_slope_with_log_volume_eV": 1.51, "least_direct_gap_slope_with_log_volume_eV": 1.5, "log_moment_slope_with_log_volume": 0.06, "hydrostatic_bulk_modulus_GPa": 52.7}, "structure": {"cell": {"a": 5.236, "b": 6.554, "c": 13.296, "beta": 111.76}, "sites": [["Sr", "4e", 0.2867, 0.2217, 0.7691], ["Cu", "2a", 0, 0, 0], ["Se", "4e", 0.4223, 0.7508, 0.928], ["Cl", "4e", 0.0807, 0.6423, 0.1158], ["O", "4e", 0.1224, 0.6081, 0.3858], ["O", "4e", 0.3665, 0.5965, 0.8223], ["O", "4e", 0.3771, 0.0659, 0.1024]], "relaxed_in": "r²SCAN", "starting_structure": "a calculated one from the Materials Project"}, "ground_state": {"method": "r²SCAN", "program": "dft", "energy_above_hull_meV_per_atom": 4, "band_gap_eV": 1.5, "magnetic_order": "antiferromagnetic"}, "notes_on_the_results": {"notes": ["With 2% less and more volume (steps of 0.02 in ln V), and the shape and atoms relaxed, in the same magnetic order, the pressure changes by +1.13 and −0.98 GPa, which is a bulk modulus of 52.7 GPa. Each 1% of volume changes a by 0.14%, b by 0.33% and c by 0.51%, and the angles too.", "The r²SCAN gap changes by −29 meV when squeezed and by +32 meV when stretched, so dE/d ln V is 1.51 eV and dE/dP is −28.7 meV per GPa.", "The least direct gap changes by −29 meV when squeezed and by +31 meV when stretched, so its dE/d ln V is 1.50 eV and its dE/dP is −28.5 meV per GPa.", "The integral of the spin density's size, which is 0.08 μB per atom, changes by −0.11% when squeezed and by +0.13% when stretched, so d ln m/d ln V is 0.06.", "The remaining notes are on the crystal's structure and ground state.", "Without a U, the gap in r²SCAN of a compound with moments on an open d shell can be several times too narrow."]}, "run_times": {"this_property": ["r²SCAN relaxation in a fixed cell, 11 runs (52 atoms, 48 k-points, spin-polarised): from 70 s (3 steps) to 2.8 min (6 steps) on 16 vCPUs (AMD EPYC), summing to 24 min.", "r²SCAN single point with band energies, 3 runs (52 atoms, 48 k-points, bands at 42 k-points, spin-polarised): 94 to 98 s each on 16 vCPUs (AMD EPYC), summing to 4.8 min.", "Together these used 7.6 vCPU-hours."]}}